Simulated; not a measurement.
{"formula": "Ni3Cu4Ge2", "space_group": "P-62m", "property": "plasma frequency and Fermi velocity", "method": {"name": "r²SCAN", "program": "The DFT code and BoltzTraP2 26.3.1", "known_error": "In our tests on 28 metals, its plasma frequencies missed the measured ones by 13% in the median and were mostly too high, most of all in the magnets Fe and FeSn, at 1.7 and 2.6 times the measured."}, "notes": ["BoltzTraP2 interpolated the bands from 432 irreducible k-points. The sums over the Fermi surface are at 300 K, without spin–orbit coupling. The plasma frequency is Drude's, unscreened. All electrons are taken to have one mean free path λ, which isn't calculated. Correlations that make electrons heavier are left out."], "values": {"plasma_frequency_eV": 4.07, "rms_fermi_velocity_1e5_m_per_s": 4.62, "resistivity_times_mean_free_path_1e-16_ohm_m2": 16.0, "lowest_plasma_frequency_eV": 3.97, "highest_plasma_frequency_eV": 4.27, "resistivity_times_mean_free_path_along_best_axis_1e-16_ohm_m2": 13.2, "resistivity_times_mean_free_path_along_worst_axis_1e-16_ohm_m2": 17.9}, "structure": {"cell": {"a": 6.794, "c": 2.644}, "sites": [["Ni", "3f", 0.3751, 0, 0], ["Cu", "1a", 0, 0, 0], ["Cu", "3g", 0.7061, 0, 0.5], ["Ge", "2d", "1/3", "2/3", 0.5]], "relaxed_in": "r²SCAN", "starting_structure": "a calculated one from the Alexandria database"}, "ground_state": {"method": "r²SCAN", "program": "dft", "energy_above_hull_meV_per_atom": 102, "magnetic_order": "none"}, "notes_on_the_results": {"notes": ["The plasma frequency is 3.97 eV in the ab plane and 4.27 along c, with a root mean square of 4.07. On their own k-mesh, these sums have 0.35 states per eV and atom at the Fermi level.", "The resistivity times λ is 17.9 × 10⁻¹⁶ Ω m² in the ab plane and 13.2 along c, with a harmonic mean of 16.0."]}, "run_times": {"this_property": ["r²SCAN single point with band energies, 2 runs (9 atoms, 540 k-points): 43 s (bands at 182 k-points) and 71 s (bands at 80 k-points) on 4 vCPUs (Intel Xeon).", "r²SCAN single point with band energies, 3 runs (9 atoms, 540 k-points): from 13 s to 27 s (both of those: bands at 320 k-points) on 16 vCPUs, summing to 56 s.", "BoltzTraP2, band interpolation and Boltzmann transport, 3 runs (9 atoms, 6 bands): from 4 s (80 irreducible k-points) to 5 s (432 irreducible k-points) on 4 vCPUs (AMD EPYC), summing to 14 s.", "Together these used 23 vCPU-minutes."]}}